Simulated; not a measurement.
{"formula": "CeCrS3", "space_group": "Pnma", "property": "a calculation that gave no result", "of": {"calculation": "small strains"}, "method": {"name": "small strains, for the crystal as relaxed in r²SCAN", "program": "The DFT code for the ground state"}, "notes": ["The remaining notes are on the crystal's structure and ground state.", "The measured crystal that matches it was made under high pressure, and may be only metastable at normal pressure.", "r²SCAN leaves the 4f electron of trivalent Ce at the Fermi level, which can make an insulator a metal. A partly filled 4f shell has several states in r²SCAN, and a calculation can end in one that is up to 0.1 eV per atom above the lowest.", "Beside the open 4f shell of trivalent Ce, Eu or Yb, the gap in r²SCAN usually opens at the 4f levels, and was 4 to 8 times too narrow in our tests on five oxides.", "r²SCAN can choose the wrong magnetic order, or give one to a crystal that really has none."], "structure": {"cell": {"a": 7.794, "b": 3.782, "c": 13.158}, "sites": [["Ce", "4c", 0.0878, 0.25, 0.1709], ["Cr", "4c", 0.3447, 0.25, 0.9478], ["S", "4c", 0.1966, 0.25, 0.789], ["S", "4c", 0.3355, 0.25, 0.505], ["S", "4c", 0.4834, 0.25, 0.1087]], "relaxed_in": "r²SCAN", "starting_structure": "a calculated one from the Materials Project"}, "ground_state": {"method": "r²SCAN", "program": "dft", "energy_above_hull_meV_per_atom": 0, "magnetic_order": "ferrimagnetic"}, "notes_on_the_results": {"notes": ["It was stopped before it finished."]}, "run_times": {"this_calculation": ["r²SCAN relaxation in a fixed cell, with its SCF unconverged, 32 runs (40 atoms, 144 k-points, spin-polarised): 79 min to 3.6 h each on 16 vCPUs, summing to 71 h.", "r²SCAN relaxation in a fixed cell, 2 runs (40 atoms, 144 k-points, spin-polarised, 5 steps): 91 min to 3.8 h each on 16 vCPUs (AMD EPYC).", "Together these used 1219 vCPU-hours."]}}